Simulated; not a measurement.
{"formula": "MgCdTe2", "space_group": "P-4m2", "property": "spin–orbit splittings at the band edges", "method": {"name": "r²SCAN with spin–orbit coupling", "program": "dft", "known_error": "In our tests on 11 semiconductors with no atom heavier than tellurium, r²SCAN's split-off energies were typically 5% under the measured ones (in Carrier and Wei, arXiv:cond-mat/0403409), while its gaps are usually too narrow, and its spin splittings have had only one test against measurement (Sakano et al., arXiv:1205.3005)."}, "notes": ["The bands, and so the gap, were made self-consistent with spin–orbit coupling, with no atom moved.", "The remaining notes are on the crystal's structure and ground state.", "The gap in r²SCAN+rVV10 is typically 20 to 30% too narrow, by our tests.", "With spin–orbit coupling a gap in r²SCAN+rVV10 is usually too narrow, so it needn't be nearer the real one than the gap without."], "structure": {"cell": {"a": 4.589, "c": 6.454}, "sites": [["Mg", "1a", 0, 0, 0], ["Cd", "1c", 0.5, 0.5, 0.5], ["Te", "2g", 0, 0.5, 0.2445]], "relaxed_in": "r²SCAN+rVV10", "starting_structure": "a calculated one from the Materials Project"}, "values": {"r²SCAN_gap_without_the_coupling_eV": 2.06, "r²SCAN_gap_with_the_coupling_eV": 1.8, "valence_top_at": "Γ", "conduction_bottom_at": "Γ", "valence_split_off_energy_eV": 0.82, "valence_spin_splitting_meV": 0, "valence_spin_splitting_coefficient_α_eV_Å": "under 0.05", "conduction_spin_splitting_meV": 0, "conduction_spin_splitting_coefficient_α_eV_Å": 0.07}, "ground_state": {"method": "r²SCAN+rVV10", "program": "dft", "energy_above_hull_meV_per_atom": 3, "magnetic_order": "none"}, "notes_on_the_results": {"notes": ["Without the coupling, the valence edge at Γ has three levels within 44 meV. With it, the second pair of levels there lies 28 meV lower than the first, and the third 833 meV lower. That fits one threefold level which the crystal field has split, with a split-off energy of 819 meV, though the levels' orbitals weren't examined.", "Without the coupling, the conduction edge isn't a threefold level that lies clear of the other bands, so it gets no split-off energy.", "Spins at the valence edge: the band's two branches lie within 1 meV of each other. Near Γ they have no splitting that is linear in k, or one with a coefficient under 0.05 eV Å.", "Spins at the conduction edge: the band's two branches lie within 1 meV of each other. Near Γ they part by 2αk, with a linear coefficient α of 0.07 eV Å across [0 0 1] and next to nothing along it. The spins turn the opposite way to k as k goes round the point, in Dresselhaus's pattern. Their component along any one axis makes up at most 50% of their squared length, with each direction of k weighted by its splitting squared. By the same measure, Rashba's pattern makes up 0%."]}, "run_times": {"this_property": ["r²SCAN single point, 2 runs (4 atoms): 6 s (64 k-points) and 6 s (256 k-points) on 4 vCPUs (AMD EPYC).", "r²SCAN single point with band energies, 2 runs (4 atoms, 64 k-points): 6 s (bands at 3 k-points) and 9 s (bands at 66 k-points) on 4 vCPUs (AMD EPYC).", "r²SCAN+SOC single point with band energies (4 atoms, 64 k-points, with a search for the band edges over many further k-points): 14 s on 16 vCPUs (AMD EPYC).", "Together these used 5.5 vCPU-minutes."]}}